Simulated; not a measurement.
{"series": "Responses to fields and strains: GaN with n Zn on cation sites and n Zr on cation sites, in a cell of 48 formula units, as a film at -2% strain", "what_changes": "the number n", "about": "These values are gathered from the members' own records, and the series may have further members that aren't given here. A pair of members is compared in the methods that have both. The methods disagree on it if two put it in opposite orders, each by more than any stated margin, and it's otherwise too close to tell if one is within that margin. Signs are counted likewise. A percentage is null where the mean size is within the margin. Agreement between methods doesn't show that they're right.", "quantities": [{"quantity": "the wurtzite phase's static permittivity along c", "methods_and_checks": ["DFT, for one domain at 0 K, from structures that the learned potential PET-MAD proposed. Each functional has its own relaxations. Against measurements, the static permittivity of stress-free cells in r²SCAN+rVV10 had errors of +0 to +1% (2 values) in GaN."], "members": [{"member": "n = 0 (Ga48N48)", "r²SCAN+rVV10": 10.3, "r²SCAN": 10.4, "PBEsol": 10.91, "LDA": 10.45}, {"member": "n = 4 (Ga40Zn4Zr4N48)", "r²SCAN+rVV10": 12.13, "r²SCAN": 12.23, "PBEsol": 12.83, "LDA": 12.37}, {"member": "n = 8 (Ga32Zn8Zr8N48)", "r²SCAN+rVV10": 13.44, "r²SCAN": 13.44, "PBEsol": 14.21, "LDA": 14.04}], "agreement": {"margin": 0.05, "all methods": {"on_each_member's_sign": {"agree": 3, "disagree": 0}, "on_each_pair's_order": {"agree": 3, "disagree": 0}}, "r²SCAN against r²SCAN+rVV10": {"on_each_member's_sign": {"agree": 3, "disagree": 0}, "on_each_pair's_order": {"agree": 3, "disagree": 0}, "mean_difference": 0.0667, "mean_absolute_difference_as_percent_of_the_mean_size": 0.6, "mean_absolute_difference_in_changes_between_members_as_percent_of_their_mean_size": 3.2}, "PBEsol against r²SCAN+rVV10": {"on_each_member's_sign": {"agree": 3, "disagree": 0}, "on_each_pair's_order": {"agree": 3, "disagree": 0}, "mean_difference": 0.693, "mean_absolute_difference_as_percent_of_the_mean_size": 5.8, "mean_absolute_difference_in_changes_between_members_as_percent_of_their_mean_size": 5.1}, "LDA against r²SCAN+rVV10": {"on_each_member's_sign": {"agree": 3, "disagree": 0}, "on_each_pair's_order": {"agree": 3, "disagree": 0}, "mean_difference": 0.33, "mean_absolute_difference_as_percent_of_the_mean_size": 2.8, "mean_absolute_difference_in_changes_between_members_as_percent_of_their_mean_size": 14.3}}}, {"quantity": "the wurtzite phase's e33, in C/m²", "methods_and_checks": ["DFT, for one domain at 0 K, from structures that the learned potential PET-MAD proposed. Each functional has its own relaxations. This quantity wasn't checked against measurements in GaN."], "members": [{"member": "n = 0 (Ga48N48)", "r²SCAN+rVV10": 0.59, "r²SCAN": 0.52, "PBEsol": 0.55, "LDA": 0.62}, {"member": "n = 4 (Ga40Zn4Zr4N48)", "r²SCAN+rVV10": 0.86, "r²SCAN": 0.78, "PBEsol": 0.81, "LDA": 0.9}, {"member": "n = 8 (Ga32Zn8Zr8N48)", "r²SCAN+rVV10": 1.22, "r²SCAN": 1.09, "PBEsol": 1.17, "LDA": 1.38}], "agreement": {"margin": 0.015, "all methods": {"on_each_member's_sign": {"agree": 3, "disagree": 0}, "on_each_pair's_order": {"agree": 3, "disagree": 0}}, "r²SCAN against r²SCAN+rVV10": {"on_each_member's_sign": {"agree": 3, "disagree": 0}, "on_each_pair's_order": {"agree": 3, "disagree": 0}, "mean_difference": -0.0933, "mean_absolute_difference_as_percent_of_the_mean_size": 10.5, "mean_absolute_difference_in_changes_between_members_as_percent_of_their_mean_size": 9.5}, "PBEsol against r²SCAN+rVV10": {"on_each_member's_sign": {"agree": 3, "disagree": 0}, "on_each_pair's_order": {"agree": 3, "disagree": 0}, "mean_difference": -0.0467, "mean_absolute_difference_as_percent_of_the_mean_size": 5.2, "mean_absolute_difference_in_changes_between_members_as_percent_of_their_mean_size": 1.6}, "LDA against r²SCAN+rVV10": {"on_each_member's_sign": {"agree": 3, "disagree": 0}, "on_each_pair's_order": {"agree": 3, "disagree": 0}, "mean_difference": 0.0767, "mean_absolute_difference_as_percent_of_the_mean_size": 8.6, "mean_absolute_difference_in_changes_between_members_as_percent_of_their_mean_size": 20.6}}}, {"quantity": "the wurtzite phase's d33 with its plane clamped, in pm/V", "methods_and_checks": ["DFT, for one domain at 0 K, from structures that the learned potential PET-MAD proposed. Each functional has its own relaxations. This quantity wasn't checked against measurements in GaN."], "members": [{"member": "n = 0 (Ga48N48)", "r²SCAN+rVV10": 1.31, "r²SCAN": 1.17, "PBEsol": 1.29, "LDA": 1.35}, {"member": "n = 4 (Ga40Zn4Zr4N48)", "r²SCAN+rVV10": 2.28, "r²SCAN": 2.1, "PBEsol": 2.28, "LDA": 2.36}, {"member": "n = 8 (Ga32Zn8Zr8N48)", "r²SCAN+rVV10": 3.93, "r²SCAN": 3.52, "PBEsol": 3.99, "LDA": 4.45}], "agreement": {"margin": 0.05, "all methods": {"on_each_member's_sign": {"agree": 3, "disagree": 0}, "on_each_pair's_order": {"agree": 3, "disagree": 0}}, "r²SCAN against r²SCAN+rVV10": {"on_each_member's_sign": {"agree": 3, "disagree": 0}, "on_each_pair's_order": {"agree": 3, "disagree": 0}, "mean_difference": -0.243, "mean_absolute_difference_as_percent_of_the_mean_size": 9.7, "mean_absolute_difference_in_changes_between_members_as_percent_of_their_mean_size": 10.3}, "PBEsol against r²SCAN+rVV10": {"on_each_member's_sign": {"agree": 3, "disagree": 0}, "on_each_pair's_order": {"agree": 3, "disagree": 0}, "mean_difference": 0.0133, "mean_absolute_difference_as_percent_of_the_mean_size": 1.1, "mean_absolute_difference_in_changes_between_members_as_percent_of_their_mean_size": 3.1}, "LDA against r²SCAN+rVV10": {"on_each_member's_sign": {"agree": 3, "disagree": 0}, "on_each_pair's_order": {"agree": 3, "disagree": 0}, "mean_difference": 0.213, "mean_absolute_difference_as_percent_of_the_mean_size": 8.5, "mean_absolute_difference_in_changes_between_members_as_percent_of_their_mean_size": 18.3}}}, {"quantity": "the wurtzite phase's thickness coupling kt², in %", "methods_and_checks": ["DFT, for one domain at 0 K, from structures that the learned potential PET-MAD proposed. Each functional has its own relaxations. This quantity wasn't checked against measurements in GaN."], "members": [{"member": "n = 0 (Ga48N48)", "r²SCAN+rVV10": 0.8, "r²SCAN": 0.7, "PBEsol": 0.7, "LDA": 0.9}, {"member": "n = 4 (Ga40Zn4Zr4N48)", "r²SCAN+rVV10": 1.8, "r²SCAN": 1.5, "PBEsol": 1.6, "LDA": 1.9}, {"member": "n = 8 (Ga32Zn8Zr8N48)", "r²SCAN+rVV10": 3.9, "r²SCAN": 3.1, "PBEsol": 3.6, "LDA": 4.7}], "agreement": {"margin": 0.15, "all methods": {"on_each_member's_sign": {"agree": 3, "disagree": 0}, "on_each_pair's_order": {"agree": 3, "disagree": 0}}, "r²SCAN against r²SCAN+rVV10": {"on_each_member's_sign": {"agree": 3, "disagree": 0}, "on_each_pair's_order": {"agree": 3, "disagree": 0}, "mean_difference": -0.4, "mean_absolute_difference_as_percent_of_the_mean_size": 18.5, "mean_absolute_difference_in_changes_between_members_as_percent_of_their_mean_size": 22.6}, "PBEsol against r²SCAN+rVV10": {"on_each_member's_sign": {"agree": 3, "disagree": 0}, "on_each_pair's_order": {"agree": 3, "disagree": 0}, "mean_difference": -0.2, "mean_absolute_difference_as_percent_of_the_mean_size": 9.2, "mean_absolute_difference_in_changes_between_members_as_percent_of_their_mean_size": 6.5}, "LDA against r²SCAN+rVV10": {"on_each_member's_sign": {"agree": 3, "disagree": 0}, "on_each_pair's_order": {"agree": 3, "disagree": 0}, "mean_difference": 0.333, "mean_absolute_difference_as_percent_of_the_mean_size": 15.4, "mean_absolute_difference_in_changes_between_members_as_percent_of_their_mean_size": 22.6}}}, {"quantity": "the wurtzite phase's C33, in GPa", "methods_and_checks": ["DFT, for one domain at 0 K, from structures that the learned potential PET-MAD proposed. Each functional has its own relaxations. Against measurements, the stiffness of stress-free cells in r²SCAN+rVV10 had errors of −2 to +5% (5 values) in GaN."], "members": [{"member": "n = 0 (Ga48N48)", "r²SCAN+rVV10": 449.0, "r²SCAN": 443.0, "PBEsol": 425.0, "LDA": 455.0}, {"member": "n = 4 (Ga40Zn4Zr4N48)", "r²SCAN+rVV10": 375.0, "r²SCAN": 371.0, "PBEsol": 356.0, "LDA": 380.0}, {"member": "n = 8 (Ga32Zn8Zr8N48)", "r²SCAN+rVV10": 310.0, "r²SCAN": 309.0, "PBEsol": 294.0, "LDA": 310.0}], "agreement": {"margin": 1.5, "all methods": {"on_each_member's_sign": {"agree": 3, "disagree": 0}, "on_each_pair's_order": {"agree": 3, "disagree": 0}}, "r²SCAN against r²SCAN+rVV10": {"on_each_member's_sign": {"agree": 3, "disagree": 0}, "on_each_pair's_order": {"agree": 3, "disagree": 0}, "mean_difference": -3.67, "mean_absolute_difference_as_percent_of_the_mean_size": 1.0, "mean_absolute_difference_in_changes_between_members_as_percent_of_their_mean_size": 3.6}, "PBEsol against r²SCAN+rVV10": {"on_each_member's_sign": {"agree": 3, "disagree": 0}, "on_each_pair's_order": {"agree": 3, "disagree": 0}, "mean_difference": -19.7, "mean_absolute_difference_as_percent_of_the_mean_size": 5.2, "mean_absolute_difference_in_changes_between_members_as_percent_of_their_mean_size": 5.8}, "LDA against r²SCAN+rVV10": {"on_each_member's_sign": {"agree": 3, "disagree": 0}, "on_each_pair's_order": {"agree": 3, "disagree": 0}, "mean_difference": 3.67, "mean_absolute_difference_as_percent_of_the_mean_size": 1.0, "mean_absolute_difference_in_changes_between_members_as_percent_of_their_mean_size": 4.3}}}]}